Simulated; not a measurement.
{"formula": "Mg2FeRh4Ge", "space_group": "P4/mmm", "property": "magnetic moments under pressure", "method": {"name": "r²SCAN, from cells of slightly less and more volume with the shape and atoms relaxed, at 0 K", "program": "dft", "known_error": "In our tests of r²SCAN on three strongly magnetic metals, the net moment's fall with pressure was within 12% of the measured one in two of them, but three times too small in YFe₂, and in 29 crystals whose d ln m/d ln V was 1 or more, another meta-GGA found no magnetic order in half, and typically differed by a factor of two in the rest."}, "notes": ["The remaining notes are on the crystal's structure and ground state.", "r²SCAN puts the magnetic metals Cr, Fe and Co too low in energy beside many of their compounds, so one that has been made can seem unstable, most of all where that element is among its competing phases.", "r²SCAN can give a metal moments that are too large, or that the real one lacks, and can choose the wrong order."], "structure": {"cell": {"a": 4.277, "c": 6.055}, "sites": [["Mg", "1a", 0, 0, 0], ["Mg", "1d", 0.5, 0.5, 0.5], ["Fe", "1b", 0, 0, 0.5], ["Rh", "4i", 0, 0.5, 0.2469], ["Ge", "1c", 0.5, 0.5, 0]], "relaxed_in": "r²SCAN", "starting_structure": "a calculated one from the Open Quantum Materials Database"}, "values": {"log_moment_slope_with_log_volume": 0.32, "hydrostatic_bulk_modulus_GPa": 179}, "ground_state": {"method": "r²SCAN", "program": "dft", "energy_above_hull_meV_per_atom": 13, "magnetic_order": "ferromagnetic"}, "notes_on_the_results": {"notes": ["With 2% less and more volume (steps of 0.02 in ln V), and the shape and atoms relaxed, in the same magnetic order, the pressure changes by +3.74 and −3.40 GPa, which is a bulk modulus of 179 GPa. Each 1% of volume changes a by 0.33% and c by 0.33%.", "The integral of the spin density's size, which is 0.67 μB per atom, changes by −0.64% when squeezed and by +0.64% when stretched, so d ln m/d ln V is 0.32. The net moment changes by −0.012 and +0.012 μB per formula unit."]}, "run_times": {"this_property": ["r²SCAN relaxation in a fixed cell, 5 runs (8 atoms, 768 k-points, spin-polarised): from 9 s (1 step) to 28 s (3 steps) on 16 vCPUs, summing to 78 s."]}}